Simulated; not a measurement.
{"formula": "Ca2Ag2F7", "space_group": "C2/m", "property": "magnetic ground state among collinear orders", "method": {"name": "r²SCAN", "program": "dft", "known_error": "On insulators without a U in our tests, it told rightly whether a magnet has a net moment or is an antiferromagnet in 124 of 135, missed measured ordered moments by 0.4 μB on average, and gave an order to 9 of 22 that really have none. Its competing phases and elements may have used any of our builds. Put on one zero, their energies agreed within 0.13 meV per atom in nine of ten, but about one magnetic run in fifty ended in another state."}, "notes": ["The moments are spins alone, and a site's is that within a sphere whose radius is about 0.4 of its atom's shortest bond.", "A label such as F1 counts that element's sites, in the structure's order."], "caution": "Some of these results are doubtful; see the notes after them.", "values": {"magnetic_order": "ferromagnetic", "kind_of_order_is_decided_in_this_method": false, "net_moment_μB_per_formula_unit": 1.0, "magnetisation_T": 0.057, "site_moments_μB": {"Ag": 0.29, "F1": 0.18, "F2": 0.03}, "list_of_orders": [{"order": "spins opposed in none of the Ag–Ag pairs at 3.17 Å and 1/3 at 5.34 Å", "energy_meV_per_magnetic_atom": -0.2}, {"order": "spins opposed in none of the Ag–Ag pairs at 3.17 Å and all at 5.34 Å", "energy_meV_per_magnetic_atom": -0.1}, {"order": "spins opposed in none of the Ag–Ag pairs at 3.17 Å and 2/3 at 5.34 Å", "energy_meV_per_magnetic_atom": -0.1}, {"order": "parallel spins", "energy_meV_per_magnetic_atom": 0}]}, "structure": {"cell": {"a": 6.747, "b": 10.276, "c": 6.05, "beta": 100.91}, "sites": [["Ag", "4i", 0.2687, 0, 0.385], ["Ca", "4g", 0, 0.3174, 0], ["F", "2c", 0, 0, 0.5], ["F", "4i", 0.4456, 0, 0.7706], ["F", "8j", 0.2388, 0.1909, 0.1924]], "relaxed_in": "r²SCAN", "starting_structure": "a calculated one from the Alexandria database"}, "ground_state": {"method": "r²SCAN", "program": "dft", "energy_above_hull_meV_per_atom": 149}, "notes_on_the_results": {"notes": ["By their coarse meshes of k-points, the list's energies can be several meV off.", "The magnetic order is undecided, since the lowest states are too close to rank with confidence. One of them has opposed spins and no net moment, and the values are for another. The pairs that F bridges at over 140° are Ag–F–Ag at 4.12 Å (180°).", "No state is clearly lower than this one, of those found from 13 collinear starts. The list's distances and energies, per Ag, are from rougher runs with fewer k-points, on the structure relaxed from parallel spins. With the full k-points, and relaxed only where that promised a gain, the best other state lies 0.2 meV per Ag lower. That is so slight that parallel spins are shown by convention. The gap depends on the order: in r²SCAN and on the same k-points, another state, with opposed spins and no net moment, has a gap that is 0.08 eV wider. The list leaves out further states, from +0.1 up.", "Where a spin is spread over several atoms, as here, the gap in r²SCAN was typically about half of HSE06's in our tests."]}}